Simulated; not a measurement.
{"material": "amorphous SiO₂/largely crystalline HfO₂ with an oxide layer of Pr, at 10.9×10¹⁴ cations/cm²", "family": "thinner and thicker dipole layers between amorphous silica and largely crystalline hafnia", "design": {"dopant": "Pr", "codopant": null, "share": 50, "cations": 12}, "added_cations_1e14_per_cm2": {"Pr": 10.88}, "method": "Learned potentials made this structure. NEP89 quenched the two films, and PET-MAD relaxed them, and then, with every mass set to 25 u, melted the middle of the stack at 5000 K, held it at 3200 K for 4.5 ps, cooled it to 1400 K in 9 ps and then to 100 K, and relaxed it. r²SCAN in our DFT code at 500 eV (PAW, Γ point, dipole correction) then relaxed it for up to 12 steps, towards 0.12 eV/Å. Atoms tagged 0 stayed where the potentials put them, and those tagged 2 moved as one body. The undoped stacks' and crystalline oxides' values were calculated beforehand in our DFT code, with the same PAW files. A threshold shift is the vacuum step of a blank, which is the same stack with a layer of HfO₂, less this stack's. The learned potential is poor for open 4f shells, so it melted La in place of Pr, and only the DFT relaxation tells the two apart. There Pr is trivalent, with its 4f electrons held in the core, so their levels are left out of the gap. The blank's layer has as many cations as this one. What HSE06 adds to the blank is taken from a blank with eight. No cell was tested for whether bonds still join the silica to the hafnia.", "check_against_measurements": "At this dose the method failed its check. With La, Al and Y, mean shifts from the blank were 0.37 V off, where predicting no shift gives 0.29, though the three came out in the measured order. From the stack with no layer, which wasn't the check's zero, they were 0.20 V off. The measured values were interpolated or scaled from other doses, and the other elements and quantities are unchecked at this one. No measured shift was compared for Pr.", "limits": "There is no silicon channel, gate metal or fixed charge, and the layer was put at the interface by hand. The potentials have no explicit long-range electrostatics. PET-MAD's energies favour large dipoles more than r²SCAN's do, so it probably exaggerates differences between layers. The slab's free faces can set its gap. The melt's height is fixed by an assumed volume for each oxide, which the added thickness mostly repeats.", "note": "This is one small glass. Its step scatters from glass to glass by 0.6 to 1.2 V, depending on the layer, so only the mean of many is a prediction. A state's shares are as our DFT code divides it among the atoms, and another division would give other shares.", "caution": "Some of these results are doubtful; see the notes after them.", "zero_of_the_shifts": "The blank only adds HfO₂ to HfO₂, which should shift nothing, yet its vacuum step lies 0.41 ± 0.05 V from that of the stack with no layer, for an unknown cause. So the zero of these shifts is unsure by about that much, and those from the blank were mostly more negative than the measured ones.", "threshold_shift_of_all_cells_V": {"mean": -0.858, "standard_error": 0.08, "cells": 127, "mean_from_the_stack_with_no_layer": -0.445}, "r2SCAN": {"vacuum_step_hafnia_less_silica_eV": 0.255, "slab_gap_eV": 3.728, "highest_filled_state_shares": {"O": 0.95, "Si": 0.0, "Hf": 0.03, "Pr": 0.02}, "lowest_empty_state_shares": {"O": 0.7, "Si": 0.23, "Hf": 0.0, "Pr": 0.06}, "threshold_shift_V": -2.133, "largest_force_left_eV_per_angstrom": 0.526, "dopants": {"Pr": {"effective_coordination_number": 5.67, "oxygen_bond_angstrom": 2.436, "share_of_its_oxygens_on_Si": 0.44, "share_of_its_oxygens_on_Hf": 0.51}}, "Si_O_Si_bridges": 39, "oxygens_on_one_Si": 18, "O_O_bonds": 0}, "structure_from_the_learned_potentials": {"cell_angstrom": [10.5, 10.5, 31.0], "elements": "O O O O O O Si O O O O Si O Si O O O O O O Si Si O O O Si O O Si Si O O Si O O O Si Si O O O Si O Si O Si O O O O O Si Si Si O O Si Si O Si O Si O Si O O O Si O O O Si O O O Hf O O O Hf Hf Hf O O O Hf Hf O O O O O O O O O O O Hf O O Hf O Hf O Hf O O Hf Hf O O Hf O O Hf Hf Hf O O O O O Hf Hf Hf O O O O O O Hf O O O Hf Hf O O Hf Hf O O Pr Pr Pr O Pr O O O Pr Pr O O Pr O Pr Pr O O O Pr O O O Pr Pr O O O O O", "tags": "100011010110110101000100011010111101001101001011100110001101101100100010121122221211212212122221111112212112212121122112222121111212211211122212111111111111111111111111111111", "positions_angstrom": [[3.382, 7.629, 11.737], [0.661, 9.747, 8.266], [6.392, 0.08, 6.002], [7.056, 6.276, 7.891], [6.664, 6.115, 19.925], [6.712, 4.26, 9.853], [3.548, 4.322, 8.513], [2.025, 9.713, 10.911], [1.014, 5.761, 5.644], [10.042, 8.014, 10.007], [0.632, 4.071, 16.238], [2.032, 4.522, 5.943], [8.39, 3.91, 15.744], [6.46, 9.464, 10.042], [0.21, 8.219, 6.148], [8.842, 1.954, 9.496], [8.786, 9.761, 6.991], [3.364, 5.148, 9.889], [6.623, 9.384, 8.416], [3.448, 2.837, 9.161], [7.683, 5.137, 8.822], [9.896, 4.16, 15.189], [4.848, 4.446, 7.544], [6.923, 8.059, 6.066], [3.56, 4.6, 5.291], [0.717, 7.029, 9.42], [5.332, 3.072, 11.878], [0.083, 6.417, 8.055], [1.917, 9.542, 9.264], [8.781, 2.547, 8.016], [7.343, 8.215, 10.595], [7.89, 2.675, 11.707], [3.555, 9.209, 11.54], [2.976, 5.285, 12.5], [0.452, 0.403, 5.888], [9.558, 0.757, 11.86], [10.4, 6.648, 6.445], [6.131, 1.59, 6.569], [8.588, 5.91, 9.987], [3.531, 5.206, 15.738], [1.228, 3.154, 5.494], [4.942, 2.324, 13.298], [7.602, 1.926, 7.128], [0.953, 1.858, 6.455], [2.067, 7.914, 9.102], [5.069, 4.354, 5.937], [7.205, 4.935, 12.513], [4.921, 9.41, 10.615], [5.177, 3.327, 14.578], [2.431, 1.623, 7.064], [10.278, 2.245, 7.509], [2.262, 4.863, 11.092], [8.399, 1.319, 10.909], [3.51, 1.493, 8.256], [5.62, 2.829, 5.617], [5.017, 1.381, 7.722], [8.719, 7.396, 10.751], [6.694, 3.839, 11.472], [8.871, 6.285, 5.959], [3.345, 6.769, 13.129], [1.384, 3.544, 11.397], [7.275, 6.494, 6.3], [1.028, 5.926, 10.594], [5.61, 5.322, 18.954], [2.263, 4.556, 7.555], [8.531, 4.134, 7.884], [7.158, 0.314, 10.618], [10.399, 9.663, 6.821], [6.222, 5.468, 5.545], [3.064, 0.186, 9.066], [4.763, 7.008, 13.891], [7.186, 9.444, 6.881], [7.699, 9.567, 14.987], [4.091, 10.278, 25.697], [7.037, 1.044, 18.987], [9.566, 8.601, 21.648], [9.327, 2.631, 23.695], [7.587, 7.838, 25.651], [7.593, 10.28, 25.7], [5.838, 3.879, 25.279], [4.465, 8.43, 18.331], [7.59, 1.22, 24.174], [3.706, 7.994, 16.484], [7.881, 3.791, 20.972], [4.089, 2.585, 25.647], [10.077, 7.324, 18.088], [4.093, 6.465, 24.174], [9.34, 0.101, 23.886], [10.463, 4.011, 21.468], [4.088, 5.028, 25.705], [8.665, 7.496, 16.756], [2.333, 2.625, 23.694], [0.594, 5.025, 25.709], [9.335, 7.879, 23.694], [5.842, 0.102, 23.882], [5.437, 3.808, 19.609], [9.538, 5.226, 18.878], [7.76, 6.426, 22.128], [2.047, 3.233, 21.662], [7.493, 8.994, 21.846], [0.6, 1.509, 22.066], [5.843, 9.13, 25.272], [5.836, 2.628, 23.691], [5.819, 3.021, 21.492], [7.588, 5.03, 25.709], [9.321, 2.296, 21.463], [5.179, 1.201, 20.968], [0.584, 2.583, 25.65], [9.337, 3.88, 25.284], [6.901, 0.079, 20.715], [5.842, 5.349, 23.89], [0.14, 0.079, 14.742], [7.59, 6.468, 24.179], [4.319, 6.801, 21.964], [4.008, 3.464, 21.99], [2.344, 9.127, 25.272], [0.594, 6.462, 24.177], [1.18, 10.175, 16.412], [2.164, 1.943, 20.129], [2.349, 7.874, 23.687], [7.583, 2.586, 25.652], [4.097, 7.836, 25.645], [9.342, 5.353, 23.897], [0.531, 0.366, 19.685], [4.09, 1.216, 24.172], [9.129, 5.484, 20.868], [0.199, 6.702, 21.945], [7.468, 1.523, 22.08], [3.006, 9.415, 19.065], [0.599, 7.833, 25.644], [9.231, 7.54, 19.977], [2.342, 5.347, 23.887], [9.341, 9.131, 25.277], [9.132, 0.06, 20.679], [2.176, 4.858, 20.472], [0.592, 10.274, 25.703], [6.15, 7.44, 21.404], [2.311, 6.71, 16.122], [10.305, 9.456, 18.235], [2.338, 0.099, 23.883], [0.589, 1.215, 24.177], [2.34, 3.878, 25.28], [8.364, 1.345, 16.602], [5.843, 7.877, 23.687], [3.974, 1.286, 18.766], [2.798, 3.066, 15.497], [2.305, 7.14, 20.889], [3.323, 2.131, 13.28], [1.187, 3.881, 18.606], [6.249, 5.002, 17.484], [2.93, 0.294, 15.741], [0.733, 8.153, 16.195], [1.356, 1.116, 12.66], [7.974, 3.134, 18.069], [10.202, 3.049, 13.966], [9.123, 7.127, 12.272], [9.502, 8.035, 14.538], [1.398, 6.386, 17.971], [5.928, 5.331, 15.168], [4.806, 9.61, 14.861], [3.26, 3.027, 17.64], [3.49, 10.009, 12.907], [5.862, 1.035, 13.666], [9.688, 4.74, 12.216], [4.376, 6.429, 18.879], [0.852, 9.25, 20.967], [9.887, 2.186, 19.473], [7.82, 9.84, 17.403], [8.292, 1.287, 14.38], [5.448, 9.812, 17.242], [5.797, 8.902, 19.93], [2.115, 7.171, 14.113], [9.924, 5.6, 14.403], [1.261, 1.044, 17.848]]}, "structure_after_r2SCAN": {"cell_angstrom": [10.5, 10.5, 31.0], "elements": "O O O O O O Si O O O O Si O Si O O O O O O Si Si O O O Si O O Si Si O O Si O O O Si Si O O O Si O Si O Si O O O O O Si Si Si O O Si Si O Si O Si O Si O O O Si O O O Si O O O Hf O O O Hf Hf Hf O O O Hf Hf O O O O O O O O O O O Hf O O Hf O Hf O Hf O O Hf Hf O O Hf O O Hf Hf Hf O O O O O Hf Hf Hf O O O O O O Hf O O O Hf Hf O O Hf Hf O O Pr Pr Pr O Pr O O O Pr Pr O O Pr O Pr Pr O O O Pr O O O Pr Pr O O O O O", "tags": "100011010110110101000100011010111101001101001011100110001101101100100010121122221211212212122221111112212112212121122112222121111212211211122212111111111111111111111111111111", "positions_angstrom": [[3.38, 7.579, 11.645], [0.661, 9.747, 8.266], [6.392, 0.08, 6.002], [7.056, 6.276, 7.891], [6.336, 6.244, 19.491], [6.718, 4.255, 9.82], [3.548, 4.322, 8.513], [2.012, 9.656, 10.878], [1.014, 5.761, 5.644], [10.025, 8.054, 9.917], [0.816, 4.443, 15.939], [2.032, 4.522, 5.943], [8.492, 4.092, 15.674], [6.456, 9.471, 10.036], [0.21, 8.219, 6.148], [8.869, 1.906, 9.472], [8.786, 9.761, 6.991], [3.383, 5.191, 9.85], [6.623, 9.384, 8.416], [3.448, 2.837, 9.161], [7.683, 5.137, 8.822], [9.95, 4.304, 15.021], [4.848, 4.446, 7.544], [6.923, 8.059, 6.066], [3.56, 4.6, 5.291], [0.735, 7.071, 9.395], [5.344, 3.007, 11.711], [0.083, 6.417, 8.055], [1.932, 9.533, 9.237], [8.781, 2.547, 8.016], [7.336, 8.216, 10.562], [7.942, 2.694, 11.653], [3.557, 9.156, 11.508], [3.119, 5.261, 12.461], [0.452, 0.403, 5.888], [9.529, 0.697, 11.872], [10.4, 6.648, 6.445], [6.131, 1.59, 6.569], [8.601, 5.913, 9.958], [3.692, 5.359, 15.405], [1.228, 3.154, 5.494], [4.94, 2.271, 13.135], [7.602, 1.926, 7.128], [0.953, 1.858, 6.455], [2.094, 7.922, 9.014], [5.069, 4.354, 5.937], [7.157, 4.907, 12.49], [4.917, 9.412, 10.587], [5.232, 3.28, 14.391], [2.431, 1.623, 7.064], [10.278, 2.245, 7.509], [2.3, 4.933, 11.08], [8.417, 1.296, 10.892], [3.51, 1.493, 8.256], [5.62, 2.829, 5.617], [5.017, 1.381, 7.722], [8.724, 7.419, 10.69], [6.7, 3.817, 11.424], [8.871, 6.285, 5.959], [3.384, 6.78, 13.092], [1.345, 3.671, 11.334], [7.275, 6.494, 6.3], [1.076, 6.041, 10.608], [5.403, 5.334, 18.514], [2.263, 4.556, 7.555], [8.531, 4.134, 7.884], [7.147, 0.328, 10.595], [10.399, 9.663, 6.821], [6.222, 5.468, 5.545], [3.064, 0.186, 9.066], [4.829, 7.183, 13.762], [7.186, 9.444, 6.881], [7.817, 9.698, 14.69], [3.934, 10.222, 25.286], [6.762, 0.99, 18.592], [9.402, 8.61, 21.251], [9.17, 2.575, 23.284], [7.43, 7.782, 25.24], [7.436, 10.224, 25.288], [5.681, 3.823, 24.868], [4.395, 8.423, 18.003], [7.433, 1.164, 23.763], [3.273, 8.315, 16.214], [7.75, 3.771, 20.522], [3.932, 2.529, 25.235], [9.99, 7.283, 17.775], [3.936, 6.409, 23.762], [9.183, 0.045, 23.474], [10.335, 3.954, 21.107], [3.931, 4.972, 25.294], [8.601, 7.545, 16.417], [2.176, 2.569, 23.283], [0.436, 4.969, 25.298], [9.178, 7.823, 23.282], [5.685, 0.046, 23.471], [5.309, 3.828, 19.211], [9.404, 5.179, 18.544], [7.579, 6.363, 21.712], [1.932, 3.222, 21.297], [7.337, 8.979, 21.429], [0.436, 1.423, 21.639], [5.686, 9.074, 24.86], [5.679, 2.572, 23.28], [5.66, 3.048, 21.117], [7.431, 4.974, 25.298], [9.17, 2.257, 21.065], [4.987, 1.25, 20.617], [0.426, 2.527, 25.238], [9.18, 3.824, 24.872], [6.665, 0.075, 20.341], [5.685, 5.293, 23.478], [0.607, -0.178, 14.6], [7.433, 6.412, 23.768], [4.121, 6.748, 21.575], [3.88, 3.538, 21.636], [2.187, 9.071, 24.861], [0.437, 6.406, 23.766], [1.692, 9.953, 16.379], [2.061, 1.936, 19.775], [2.192, 7.818, 23.276], [7.426, 2.53, 25.241], [3.94, 7.78, 25.234], [9.185, 5.296, 23.486], [0.453, 0.363, 19.371], [3.933, 1.16, 23.76], [9.034, 5.462, 20.541], [0.058, 6.653, 21.56], [7.312, 1.5, 21.673], [2.858, 9.584, 18.429], [0.442, 7.777, 25.232], [9.073, 7.506, 19.629], [2.185, 5.291, 23.476], [9.184, 9.075, 24.866], [8.966, 0.025, 20.235], [2.034, 4.818, 20.141], [0.434, 10.218, 25.291], [5.943, 7.441, 21.087], [2.258, 6.602, 16.035], [10.307, 9.397, 17.962], [2.181, 0.043, 23.472], [0.432, 1.159, 23.765], [2.182, 3.822, 24.868], [8.314, 1.501, 16.343], [5.686, 7.821, 23.276], [3.845, 1.384, 18.35], [2.857, 3.241, 15.205], [2.114, 7.084, 20.453], [3.333, 2.083, 13.117], [1.016, 3.827, 18.314], [6.178, 4.995, 17.123], [3.33, 0.546, 15.819], [0.688, 7.97, 16.061], [1.415, 0.866, 12.685], [7.809, 3.223, 17.849], [10.218, 3.095, 13.894], [9.153, 7.149, 12.183], [9.638, 8.135, 14.354], [1.356, 6.419, 17.947], [6.059, 5.356, 14.824], [5.028, 9.582, 14.68], [3.1, 3.228, 17.388], [3.447, 9.925, 12.886], [5.894, 0.998, 13.446], [9.765, 4.749, 12.073], [4.128, 6.385, 18.261], [0.725, 9.22, 20.619], [9.764, 2.171, 19.087], [7.995, 9.927, 17.125], [8.255, 1.398, 14.154], [5.726, 9.322, 16.916], [5.332, 8.972, 19.8], [2.089, 7.109, 13.995], [9.901, 5.674, 14.145], [1.183, 1.03, 17.491]]}, "notes_on_the_results": {"known_limit": "Where our DFT code holds a lanthanide's 4f shell in the core, it uses pslibrary's PAW files with an added f projector. That projector was set by agreement with VASP, so a repeat in VASP isn't wholly independent. "}, "run_times": ["melt and quench of 2 cells with the learned potential PET-MAD, 64 runs (174 atoms): 2,315 to 6,805 s each on 4 vCPUs (AMD EPYC, Intel Xeon).", "r²SCAN relaxation in our DFT code, 128 runs (174 atoms): 188 to 1,014 s each on 16 vCPUs (AMD EPYC, Intel Xeon).", "HSE06 single point in our DFT code, 4 runs (174 atoms): 614 to 946 s each on 16 vCPUs (AMD EPYC, Intel Xeon)."]}